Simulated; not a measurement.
{"formula": "BaSi2O5", "space_group": "Pnma", "property": "doping limits", "method": {"name": "r²SCAN supercells of the charged native defects, at one k-point, corrected for their size, and set against HSE06's band edges", "program": "VASP 6.6.1, with our DFT code for the band edges and the permittivity, and pydefect 0.10.1 for the correction", "known_error": "Where two crystals' limits differed by 0.75 eV or more, the one with the lower value had reached the higher measured carrier density in 26 of 26 p-type pairs, mostly against three oxides, and 36 of 47 n-type ones, and in wide gaps the limits can be too hopeful by 0.7 eV or more."}, "notes": ["The limits are from vacancies of Ba, Si and O; interstitial Ba, Si and O; the antisites O on Ba, O on Si, Ba on O and Si on O. Net charges are in brackets, with any spin. With its electrons paired, each is taken at its usual charges, or, if it has none, at growing charges of both signs, up to one that is too great for it, and beyond 4 only as far as its ions' full charges lead. Unpaired electrons are tried where one of those states has a level for them. A listed state needn't be the defect's stable one anywhere in the gap, and at a high charge may include carriers that the host traps beside it. The supercell has 128 atoms, and its images lie 12.0 Å apart. There, at one mean-value k-point, away from Γ, VASP relaxed 92 defect structures with PBEsol, and then, with r²SCAN, each defect's best at each charge that it held. A relaxation stops, often at its first step in the second functional, once it is predicted to gain under 4 meV more in the first or 8 meV in the second, and that gain is counted. One that runs out of steps may have up to 50 meV left. The size correction (after Kumagai and Oba) uses a static permittivity of 6.4 to 8.4 by axis.", "A limit is the Fermi level at which the first of these native defects costs nothing, and says nothing of whether a dopant dissolves or is shallow.", "The remaining notes are on the crystal's structure and ground state.", "The gap in r²SCAN is typically 20 to 30% too narrow, by our tests."], "caution": "Some of these results are doubtful; see the notes after them.", "structure": {"cell": {"a": 13.56, "b": 7.699, "c": 4.632}, "sites": [["Ba", "4c", 0.0437, 0.25, 0.2155], ["Si", "8d", 0.1834, 0.5481, 0.6378], ["O", "4c", 0.3383, 0.25, 0.0446], ["O", "8d", 0.0865, 0.0374, 0.7618], ["O", "8d", 0.219, 0.0541, 0.3458]], "relaxed_in": "r²SCAN", "starting_structure": "a measured one from the Crystallography Open Database"}, "values": {"host_band_gap_eV": 6.6, "p_type_limit_above_valence_band_eV": 1.09, "n_type_limit_below_conduction_band_eV": null, "growth_for_these_limits": "the best for each doping", "are_only_lower_bounds": true}, "ground_state": {"method": "r²SCAN", "program": "our DFT code", "energy_above_hull_meV_per_atom": 0, "magnetic_order": "none"}, "notes_on_the_results": {"notes": ["Aligned by the mean electrostatic potential, HSE06's valence-band top lies 0.82 eV below r²SCAN's, and its conduction-band bottom 0.31 eV above r²SCAN's, whose gap is 5.47 eV with the supercell's settings. The chemical potentials are bounded by the crystal's competing phases, calculated in our DFT code with r²SCAN at 0 K, and by O₂ at 1000 K and 1 bar, with free energies from CODATA and the NIST-JANAF tables. Any lower form of its own formula is ignored.", "p-type limit: 1.09 eV, counted from the valence-band top into the gap. With the Fermi level there, the O vacancy (2+) costs nothing. This is in the growth that favours p-type doping most, with chemical potentials, counted from the elements at 0 K, of −6.17 eV for Ba, −6.86 eV for Si and −1.10 eV for O, in equilibrium with O₂ gas at 1000 K and 1 bar and solid SiO₂ from the Materials Project.", "In that growth, with the Fermi level at the valence-band top, the formation energies, in the order in which the donors would pin it, are −2.18 eV for the O vacancy (2+), −1.48 eV for interstitial Ba (2+), −1.63 eV for Ba on O (4+), 1.82 eV for interstitial Si (4+), 1.82 eV for Ba on O (3+, spin 1/2), 3.78 eV for Si on O (4+), 3.67 eV for interstitial Si (3+, spin 1/2), 2.75 eV for Ba on O (2+), 4.92 eV for Si on O (3+, spin 1/2), 2.51 eV for the O vacancy (+, spin 1/2), 7.25 eV for Si on O (2+), 5.55 eV for O on Ba (+, spin 1/2), 8.18 eV for Ba on O (+, spin 1/2) and 11.04 eV for Si on O (+, spin 1/2). For a lower form of interstitial Si (4+) and a lower form of Si on O (4+) there is only a rough estimate from PBEsol, by which each would pin the Fermi level later. Around the O vacancy (2+), one O atom nearby moves 1.0 Å towards the site, and then has 2 Si at 1.67 to 1.69 Å.", "n-type limit: not settled, since the atoms didn't settle around one form of O on Ba (4−), which might pin first. The structures that did settle put it at 0.45 eV or more, counted from the conduction-band bottom into the gap. With the Fermi level at that value, the Ba vacancy (2−) costs nothing. This is with chemical potentials, counted from the elements at 0 K, of −2.43 eV for Ba, 0.00 eV for Si and −4.59 eV for O, in equilibrium with elemental Si and solid Ba₂Si₃O₈ from the Materials Project.", "In that growth, with the Fermi level at the conduction-band bottom, the formation energies, in the order in which the acceptors would pin it, are −0.90 eV for the Ba vacancy (2−), −0.80 eV for interstitial O (2−), 0.21 eV for O on Ba (4−), 0.26 eV for Si on O (2−), 1.65 eV for the Si vacancy (4−), 2.35 eV for O on Ba (3−, spin 1/2), 3.58 eV for the Si vacancy (3−, spin 1/2), 1.43 eV for Si on O (−, spin 1/2), 5.76 eV for O on Si (4−), 4.84 eV for O on Ba (2−), 7.43 eV for O on Si (3−, spin 1/2), 2.83 eV for interstitial O (−, spin 1/2), 6.69 eV for Ba on O (2−), 4.05 eV for the Ba vacancy (−, spin 1/2), 10.83 eV for O on Si (2−), 6.29 eV for Ba on O (−, spin 1/2), 9.24 eV for O on Ba (−, spin 1/2) and 13.96 eV for O on Si (−, spin 1/2). Where a defect costs more at a greater charge, by these energies it never takes that charge with the Fermi level in the gap. For a lower form of O on Si (4−) and O on Si (6−) there is only a rough estimate from PBEsol, by which each would pin the Fermi level later. Around the Ba vacancy (2−), its 9 nearest O (at first 2.73 to 3.07 Å away) move by up to 0.3 Å outwards and 0.2 Å inwards.", "HSE06 often falls short in a gap this wide. DD-RSH-CAM, a hybrid whose exact exchange follows the crystal's screening in r²SCAN, puts the band edges 9.1 eV apart, by our DFT code and without spin–orbit coupling. In oxides that is often 0.5 eV or more too wide. With its edges in place of HSE06's, the same defects would give a p-type limit of 2.89 eV. That can't be trusted across so large a difference, but the limits from HSE06 are probably too hopeful.", "O on Ba (2+), O on Si (2+), O on Si (+), Si on O (6+) and Si on O (5+) are left out, since each doesn't hold that charge here, and takes electrons from the valence band or from distant atoms. Ba on O (4−), Ba on O (3−), Si on O (4−) and Si on O (3−) are left out, since each doesn't hold that charge here, and gives electrons to the conduction band or to distant atoms. Whether a defect holds a charge was tested only in PBEsol or r²SCAN, so a state that is left out might be held with the Fermi level between r²SCAN's band edge and HSE06's. One of the runs for O on Si (2+) gave no usable energy, so a cheaper form may have been missed."]}, "run_times": {"this_property": ["Our DFT code, r²SCAN single point (32 atoms, 24 k-points): 16 s on 4 vCPUs (AMD EPYC).", "Our DFT code, HSE06 single point with band energies (32 atoms, 18 k-points, bands at 1 k-point): 2.4 min on 16 vCPUs (AMD EPYC).", "Our DFT code, r²SCAN single point with band energies (32 atoms, 48 k-points, bands at 4 k-points): 11 s on 16 vCPUs (AMD EPYC).", "Our DFT code, r²SCAN DFPT Γ-point phonons, permittivity and Born charges with their ground state (32 atoms, 24 k-points, further k-points of its own for the field's response): 73 s on 16 vCPUs (AMD EPYC).", "pydefect, finite-size charge corrections, 123 runs: 2 to 5 s each on 4 vCPUs, summing to 6.7 min.", "Our DFT code, r²SCAN DFPT permittivity and Born charges with their ground state (32 atoms, 24 k-points, further k-points of its own for the field's response): 22 s on 16 vCPUs (AMD EPYC).", "Our DFT code, RPA@r²SCAN dielectric matrix at one q-point with its ground state (32 atoms, 2 k-points, 2,018 empty bands, 150 eV screening cutoff): 91 s on 16 vCPUs (AMD EPYC).", "Our DFT code, DD-RSH-CAM single point (32 atoms, 18 k-points): 2.4 min on 16 vCPUs (AMD EPYC).", "Our DFT code, DD-RSH-CAM's screened stand-in single point with band energies (32 atoms, 18 k-points, bands at 1 k-point): 3.1 min on 16 vCPUs (AMD EPYC).", "Its runs, timed or not, include those on the perfect crystal, and any on an element, but not those behind its hull of competing phases."]}}